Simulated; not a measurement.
{"formula": "C16H20Mo6N6NiO22", "space_group": "P-1", "property": "electric field gradients and quadrupole couplings", "method": {"name": "r²SCAN+rVV10", "program": "our DFT code", "known_error": "In our tests on 74 crystals, none a known magnet or with a U, 83 quadrupole couplings lay typically 10% from the measured ones, but small ones can be far off, and in four salts with nearly degenerate d orbitals Fe's Mössbauer splittings were mostly 1.6 to 3 times too large."}, "notes": ["The gradients are for atoms at rest. Vzz is the tensor's principal value of largest size. A coupling is the size of eQVzz/h, for the isotope's tabulated quadrupole moment Q (Stone, IAEA, INDC(NDS)-0833, 2021). A site's number counts its element's sites in the structure's order.", "The gradient at Ni is less sure than the known error says. In our repeats of gradients over 0.3 × 10²¹ V/m² that passed our other checks, our DFT code's and VASP's sizes differed by over a quarter at 17 of 48 sites of Ni and 12 of 44 of Ir, against 4% of all others.", "The gradients are those of the magnetic state, whose order, uneven filling of the orbitals or slight distortion can give a site a gradient or an asymmetry that the structure's symmetry forbids. Where it makes a site's atoms differ, the largest is given. An NQR line leaves out the hyperfine field of that order, which would split it.", "Our tests had no ²H, and no ¹⁴N in a molecule. Where water or a CH₃, NH₃ or NH₄ group turns, a measured coupling is an average, and can be far smaller.", "The remaining notes are on the crystal's structure and ground state.", "Without a U, the gap in r²SCAN+rVV10 of a compound with moments on an open d shell can be several times too narrow.", "r²SCAN+rVV10 can choose the wrong magnetic order, or give one to a crystal that really has none."], "caution": "Some of these results are doubtful; see the notes after them.", "structure": {"cell": {"a": 7.587, "b": 9.98, "c": 10.131, "alpha": 106.48, "beta": 92.34, "gamma": 99.36}, "sites": [["Ni", "1a", 0, 0, 0], ["Mo", "2i", -0.0041, 0.0952, 0.3793], ["Mo", "2i", 0.3049, 0.1949, 0.6426], ["Mo", "2i", 0.5059, 0.9257, 0.6427], ["C", "2i", 0.1597, 0.725, 0.8866], ["C", "2i", 0.1673, 0.6089, 0.3016], ["C", "2i", 0.1832, 0.6451, 0.0681], ["C", "2i", 0.2189, 0.6181, 0.9302], ["C", "2i", 0.2143, 0.5388, 0.3927], ["C", "2i", 0.2225, 0.5723, 0.1677], ["C", "2i", 0.3217, 0.4628, 0.1305], ["C", "2i", 0.368, 0.3984, 0.2266], ["O", "2i", -0.0013, 0.7279, 0.5901], ["O", "2i", 0.0077, 0.0325, 0.2014], ["O", "2i", 0.047, 0.1256, 0.5974], ["O", "2i", 0.2541, 0.9598, 0.6194], ["O", "2i", 0.2578, 0.088, 0.4086], ["O", "2i", 0.2603, 0.1055, 0.0199], ["O", "2i", 0.3181, 0.2372, 0.8203], ["O", "2i", 0.3338, 0.3545, 0.6057], ["O", "2i", 0.4251, 0.7515, 0.6283], ["O", "2i", 0.451, 0.9935, 0.1829], ["O", "2i", 0.4805, 0.8732, 0.4055], ["N", "2i", 0.0912, 0.8121, 0.9895], ["N", "2i", 0.1049, 0.7616, 0.0979], ["N", "2i", 0.3147, 0.438, 0.3542], ["H", "2i", 0.0662, 0.816, 0.1896], ["H", "2i", 0.0893, 0.6918, 0.3369], ["H", "2i", 0.1622, 0.742, 0.7863], ["H", "2i", 0.1757, 0.5616, 0.4968], ["H", "2i", 0.2762, 0.5314, 0.8689], ["H", "2i", 0.2999, 0.1364, 0.9407], ["H", "2i", 0.3471, 0.0547, 0.0483], ["H", "2i", 0.3485, 0.3896, 0.4261], ["H", "2i", 0.3625, 0.4263, 0.0272], ["H", "2i", 0.4475, 0.3158, 0.2063]], "relaxed_in": "r²SCAN+rVV10", "starting_structure": "a measured one from the Crystallography Open Database"}, "values": {"sites": {"Ni": {"Vzz_1e21_V_per_m2": -2.9, "asymmetry": 0.11, "isotope": "61Ni", "quadrupole_coupling_size_MHz": 11.4, "highest_NQR_line_MHz": 5.7}, "Mo1": {"Vzz_1e21_V_per_m2": -5.53, "asymmetry": 0.39, "isotope": "95Mo", "quadrupole_coupling_size_MHz": 2.94, "highest_NQR_line_MHz": 0.857}, "Mo2": {"Vzz_1e21_V_per_m2": 6.41, "asymmetry": 0.17, "isotope": "95Mo", "quadrupole_coupling_size_MHz": 3.41, "highest_NQR_line_MHz": 1.02}, "Mo3": {"Vzz_1e21_V_per_m2": -6.32, "asymmetry": 0.48, "isotope": "95Mo", "quadrupole_coupling_size_MHz": 3.36, "highest_NQR_line_MHz": 0.968}, "C1": {"Vzz_1e21_V_per_m2": -2.49, "asymmetry": 0.68}, "C2": {"Vzz_1e21_V_per_m2": 2.81, "asymmetry": 0.31}, "C3": {"Vzz_1e21_V_per_m2": -2.15, "asymmetry": 0.18}, "C4": {"Vzz_1e21_V_per_m2": 1.73, "asymmetry": 0.36}, "C5": {"Vzz_1e21_V_per_m2": -3.65, "asymmetry": 0.82}, "C6": {"Vzz_1e21_V_per_m2": 3.56, "asymmetry": 0.36}, "C7": {"Vzz_1e21_V_per_m2": 2.68, "asymmetry": 0.21}, "C8": {"Vzz_1e21_V_per_m2": -3.59, "asymmetry": 0.79}, "O1": {"Vzz_1e21_V_per_m2": 4.44, "asymmetry": 0.38, "isotope": "17O", "quadrupole_coupling_size_MHz": 2.75, "highest_NQR_line_MHz": 0.802}, "O2": {"Vzz_1e21_V_per_m2": -3.4, "asymmetry": 0.93, "isotope": "17O", "quadrupole_coupling_size_MHz": 2.1, "highest_NQR_line_MHz": 0.563}, "O3": {"Vzz_1e21_V_per_m2": -3.52, "asymmetry": 0.93, "isotope": "17O", "quadrupole_coupling_size_MHz": 2.18, "highest_NQR_line_MHz": 0.584}, "O4": {"Vzz_1e21_V_per_m2": 5.31, "asymmetry": 0.11, "isotope": "17O", "quadrupole_coupling_size_MHz": 3.29, "highest_NQR_line_MHz": 0.984}, "O5": {"Vzz_1e21_V_per_m2": 5.48, "asymmetry": 0.21, "isotope": "17O", "quadrupole_coupling_size_MHz": 3.39, "highest_NQR_line_MHz": 1.01}, "O6": {"Vzz_1e21_V_per_m2": -13.7, "asymmetry": 0.7, "isotope": "17O", "quadrupole_coupling_size_MHz": 8.47, "highest_NQR_line_MHz": 2.35}, "O7": {"Vzz_1e21_V_per_m2": 2.9, "asymmetry": 0.25, "isotope": "17O", "quadrupole_coupling_size_MHz": 1.8, "highest_NQR_line_MHz": 0.533}, "O8": {"Vzz_1e21_V_per_m2": 3.03, "asymmetry": 0.16, "isotope": "17O", "quadrupole_coupling_size_MHz": 1.88, "highest_NQR_line_MHz": 0.561}, "O9": {"Vzz_1e21_V_per_m2": 4.42, "asymmetry": 0.34, "isotope": "17O", "quadrupole_coupling_size_MHz": 2.73, "highest_NQR_line_MHz": 0.803}, "O10": {"Vzz_1e21_V_per_m2": 4.72, "asymmetry": 0.27, "isotope": "17O", "quadrupole_coupling_size_MHz": 2.92, "highest_NQR_line_MHz": 0.864}, "O11": {"Vzz_1e21_V_per_m2": -3.38, "asymmetry": 0.94, "isotope": "17O", "quadrupole_coupling_size_MHz": 2.09, "highest_NQR_line_MHz": 0.558}, "N1": {"Vzz_1e21_V_per_m2": 7.31, "asymmetry": 0.85, "Vzz_axis": "at 18° to its shortest bond (to N)", "isotope": "14N", "quadrupole_coupling_size_MHz": 3.61, "highest_NQR_line_MHz": 3.48}, "N2": {"Vzz_1e21_V_per_m2": -6.41, "asymmetry": 0.79, "Vzz_axis": "at 89° to the line to its nearest atom, an H", "isotope": "14N", "quadrupole_coupling_size_MHz": 3.17, "highest_NQR_line_MHz": 3.0}, "N3": {"Vzz_1e21_V_per_m2": 1.88, "asymmetry": 0.81, "Vzz_axis": "at 87° to the line to its nearest atom, an H", "isotope": "14N", "quadrupole_coupling_size_MHz": 0.93, "highest_NQR_line_MHz": 0.885}, "H1": {"Vzz_1e21_V_per_m2": 3.34, "asymmetry": 0.16, "isotope": "2H", "quadrupole_coupling_size_MHz": 0.231, "highest_NQR_line_MHz": 0.182}, "H2": {"Vzz_1e21_V_per_m2": 2.72, "asymmetry": 0.09, "isotope": "2H", "quadrupole_coupling_size_MHz": 0.188, "highest_NQR_line_MHz": 0.145}, "H3": {"Vzz_1e21_V_per_m2": 2.89, "asymmetry": 0.08, "isotope": "2H", "quadrupole_coupling_size_MHz": 0.2, "highest_NQR_line_MHz": 0.154}, "H4": {"Vzz_1e21_V_per_m2": 2.82, "asymmetry": 0.07, "isotope": "2H", "quadrupole_coupling_size_MHz": 0.195, "highest_NQR_line_MHz": 0.15}, "H5": {"Vzz_1e21_V_per_m2": 2.93, "asymmetry": 0.06, "isotope": "2H", "quadrupole_coupling_size_MHz": 0.203, "highest_NQR_line_MHz": 0.155}, "H6": {"Vzz_1e21_V_per_m2": 3.49, "asymmetry": 0.11, "isotope": "2H", "quadrupole_coupling_size_MHz": 0.241, "highest_NQR_line_MHz": 0.188}, "H7": {"Vzz_1e21_V_per_m2": 3.74, "asymmetry": 0.11, "isotope": "2H", "quadrupole_coupling_size_MHz": 0.258, "highest_NQR_line_MHz": 0.2}, "H8": {"Vzz_1e21_V_per_m2": 2.9, "asymmetry": 0.12, "isotope": "2H", "quadrupole_coupling_size_MHz": 0.201, "highest_NQR_line_MHz": 0.156}, "H9": {"Vzz_1e21_V_per_m2": 2.79, "asymmetry": 0.08, "isotope": "2H", "quadrupole_coupling_size_MHz": 0.193, "highest_NQR_line_MHz": 0.149}, "H10": {"Vzz_1e21_V_per_m2": 2.83, "asymmetry": 0.08, "isotope": "2H", "quadrupole_coupling_size_MHz": 0.195, "highest_NQR_line_MHz": 0.15}}}, "ground_state": {"method": "r²SCAN+rVV10", "program": "our DFT code", "energy_above_hull_meV_per_atom": 152, "magnetic_order": "ferromagnetic", "kind_of_order_is_decided_in_this_method": false}, "notes_on_the_results": {"notes": ["By Löwdin's projections, N1's p orbital along the axis of Vzz holds 1.02 electrons, and the two across it 1.40 each on average; N2's p orbital along the axis of Vzz holds 1.49 electrons, and the two across it 1.18 each on average; N3's p orbital along the axis of Vzz holds 1.20 electrons, and the two across it 1.36 each on average. These counts move charge from anions to cations, so they compare only between sites with like neighbours, and to about 0.03 electron. In our tests such counts followed large changes of a gradient, but not always those of about 10%.", "Where the asymmetry is near 1, Vzz's sign and axis say little.", "The remaining notes are on the crystal's structure and ground state.", "The magnetic order is undecided, since the lowest states are too close to rank with confidence. The spins lie 7.6 Å or more apart and hardly couple, so they would be paramagnetic at all but the lowest temperatures."]}, "run_times": {"this_property": ["Our DFT code, r²SCAN+rVV10 single point with electric field gradients (71 atoms, 72 k-points, spin-polarised): 3.0 min on 16 vCPUs (AMD EPYC).", "Our DFT code, r²SCAN+rVV10 single point (71 atoms, 72 k-points, spin-polarised): 4.6 min on 16 vCPUs (AMD EPYC).", "Together these used 2.0 vCPU-hours."]}}